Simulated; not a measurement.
{"formula": "KTlB2Cl8", "space_group": "R-3", "property": "Bader charges", "method": {"name": "r²SCAN+rVV10, with Bader's analysis of the density", "program": "our DFT code", "known_error": "In our tests on over 100 crystals, our DFT code's and VASP's mean charges of an element differed by 0.01 e in the median, and by about 0.3 e at most, in perchlorates, where our DFT code's match a calculation with all the electrons."}, "notes": ["A Bader charge is not an oxidation state: in a salt it's usually smaller, and in an alloy it also counts how the atoms share the space.", "Our own script averages the atoms' charges, and gives any maximum of the density on a bond between two like atoms of a non-metal or metalloid to those atoms.", "The values leave out spin–orbit coupling.", "The remaining notes are on the crystal's structure and ground state.", "Without spin–orbit coupling, the gap in r²SCAN+rVV10 of a halide of Tl or Pb is typically about 10% too narrow.", "With spin–orbit coupling a gap in r²SCAN+rVV10 is usually too narrow, so it needn't be nearer the real one than the gap without."], "values": {"mean_charges_e": {"K": 0.89, "Tl": 0.81, "B": 2.05, "Cl": -0.72}, "mean_basin_volumes_Å3": {"K": 22.2, "Tl": 29.8, "B": 2.5, "Cl": 30.3}}, "structure": {"cell": {"a": 6.244, "c": 26.684}, "sites": [["K", "3a", 0, 0, 0], ["Tl", "3b", 0, 0, 0.5], ["B", "6c", 0, 0, 0.2413], ["Cl", "6c", 0, 0, 0.1722], ["Cl", "18f", 0.0247, 0.4274, 0.932]], "relaxed_in": "r²SCAN+rVV10", "starting_structure": "a calculated one from the Alexandria database"}, "ground_state": {"method": "r²SCAN+rVV10", "program": "our DFT code", "energy_above_hull_meV_per_atom": 0, "magnetic_order": "none"}, "run_times": {"this_property": ["Our DFT code, r²SCAN+rVV10 single point with Bader charges (12 atoms, 196 k-points): 5 s on 16 vCPUs (AMD EPYC)."]}}